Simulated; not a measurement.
{"property": "binding of a point defect to a dislocation", "host": "GaN", "host_structure": "wurtzite", "dislocation": "threading edge (a-type) dislocation", "burgers_vector": "1/3⟨11-20⟩, 3.18 Å long", "line": "[0001]", "glide_plane": "{1-100}", "form": "8 ring (rings as seen along the line), which in r²SCAN lies 0.12 eV/Å above the lowest form found", "defect": "Si in place of Ga", "series": ["Substitutes for Ga, and its vacancy, at the threading edge (a-type) dislocation (8 ring) in GaN, by defect", "Si in place of Ga at the dislocations of GaN, by dislocation"], "definition": "The defect's energy in the perfect crystal less that at its best place found at the core, each over the same cell without it, so that a positive value means attraction. The defect is defined by the atoms added and removed, and may take any shape. The main value has the Fermi level at the middle of each method's own gap, and on each side the charge that HSE06 makes stable there, among those found. The cores' own bands keep their filling.", "cell": "A periodic cell of 680 atoms, 10.4 Å long along the line, has two straight dislocations of opposite sign. Each lies 18 Å from the nearest other, and the cell was strained to cancel its mean stress, except along the line. One dislocation takes the defect.", "method": "Plane-wave PAW DFT in our DFT code, at 0 K, with no vibrations or spin–orbit coupling. Every run has a cutoff of 330 eV (the middle of its fade, and below the program's default for many elements) and Gaussian smearing of 0.01 eV. r²SCAN relaxed the structures, at its own lattice. The values in HSE06 and a dielectric-dependent r²SCAN hybrid (18.4% exact exchange, which is 1/ε∞ in r²SCAN) are single points on those. Each supercell's energy follows our DFT code's search for lower electronic states, magnetic ones included. The reference is a perfect supercell of 672 atoms with the same length along the line. Forces are under 0.02 eV/Å, at the k-point (¼, ¼, ¼). Charged cells have Kumagai and Oba's correction, with r²SCAN's static permittivity (a mean of 9.9), and the two cells are aligned by the potential at the atoms farthest from the cores. A charge counts only where our own test finds its carriers bound to the defect, and not spread through the cell or along a core. A carrier that only a hybrid's own relaxation would trap is missed.", "search": "At the core the learned potential PET-MAD made 61 relaxations, from unlike sites and from random leaps. At each charge of the main search another learned potential relaxed 41 starts. DFT relaxed 24 structures: the lowest of those and some sites picked for their strain or bonding, and at other charges its own lowest and some with a bond opened. The perfect crystal was searched likewise, with 3 in DFT.", "known_errors": "This kind of calculation missed its small check against measurements. In Si, r²SCAN binds neutral O 44% and neutral B 90% more strongly than measured, and neutral Au 53% more weakly, though measurements average over sites. A weaker check of sites, mostly against images of nitride alloys, passed with 9 of 10: in eight cases in GaN, AlN and diamond (four from one experiment) r²SCAN puts the solute on the observed side of the core, as its size alone would, and in GaN it picks the dislocation that gathers more Al, but not the one that gathers more Mg. Binding energies in other hosts, and the charge levels, are unchecked. In 15 repeats, a cell with 1.8 times the atoms changed r²SCAN's binding by 0.025 eV (3%) on average, and by up to 0.08 eV (20%) for a charged dopant in GaAs. In 5, a longer line changed it by 0.016 eV (1%) on average. In 29 random cases, two searches from different seeds, one twice as wide and neither with exchanges of atoms, gave main values within 0.05 eV in 25. For a vacancy and an interstitial in SiC they differed by 0.6 and 0.7 eV (19 and 66%). In 6 cases the energy at some charge differed by over 0.1 eV, so the other charges and the levels are less sure. On 67 bindings in 14 semiconductors, r²SCAN in VASP differed by 0.024 eV (2%) on average, and at most by 0.18 eV (43%), for Cu in InP. That leaves out five in which VASP ended in another spin state, and those in which it gave no value. In 58 tests of r²SCAN, PBEsol and RPBE on small cells, these settings gave forces within 0.5% of those at 600 eV with the default cores.", "doubts": ["Some of these results are doubtful; see the notes after them."], "charge": {"at_the_core": 1, "in_the_perfect_crystal": 1}, "binding_energy_eV": {"r²SCAN": 1.05, "HSE06": 1.08, "dielectric-dependent r²SCAN hybrid": 1.11}, "agreement": "All find attraction. They span 0.06 eV, or 6% of their mean size.", "by_charge": {"+1": {"r²SCAN at the core": "4 N at 1.68–1.77 Å, 0.0 μB", "r²SCAN in the perfect crystal": "4 N at 1.78–1.79 Å, 0.0 μB", "binding_eV": {"r²SCAN": 1.05, "HSE06": 1.08}}, "0": {"r²SCAN at the core": "4 N at 1.66–1.77 Å, 1.0 μB", "r²SCAN in the perfect crystal": "leaves electrons in a band"}, "−1": {"r²SCAN at the core": "4 N at 1.65–1.78 Å, 0.0 μB", "r²SCAN in the perfect crystal": "leaves electrons in a band"}, "−2": {"r²SCAN at the core": "4 N at 1.68–1.78 Å, 1.0 μB, but not stable while the clean core is neutral, so the core itself may hold these carriers", "r²SCAN in the perfect crystal": "not calculated"}, "−3": {"r²SCAN at the core": "4 N at 1.68–1.78 Å, 0.0 μB, but not stable while the clean core is neutral, so the core itself may hold these carriers", "r²SCAN in the perfect crystal": "not calculated"}}, "charge_levels": {"about": "Transitions between the charges that count, in eV above the perfect crystal's valence edge, so with no shallow, hydrogen-like ones. HSE06 has only the charges that r²SCAN makes stable in or near its gap, at the core or in the crystal. The core's are given only within the window in which the clean core stays neutral, as judged by the clean array's bands and by opening or forming a bond to trap two carriers, with like trials of one. Here it's narrowed by a deeper trap, which separate runs found by relaxing a guest's charged form without the guest.", "r²SCAN": {"crystal's_gap": 2.37, "in_the_perfect_crystal": "none found", "window": [0.5, 2.03], "at_the_core": {"+1/0": 1.61, "0/−1": 1.75}, "binding_eV_with_the_Fermi_level_at_the_window's_ends": [1.05, 1.74]}, "HSE06": {"crystal's_gap": 3.21, "in_the_perfect_crystal": "none found", "window": [0.65, 2.76], "at_the_core": {"+1/0": 2.26, "0/−1": 2.32}, "binding_eV_with_the_Fermi_level_at_the_window's_ends": [1.08, 2.03]}}, "by_place": {"about": "r²SCAN's binding at each unlike place that it relaxed, with the charge +1 there and in the perfect crystal.", "columns": ["x from the core's middle (Å)", "y", "the clean site's volume (% over the crystal's)", "nearest atoms", "binding (eV)"], "rows": [[1.4, -1.4, -8.3, "4 N at 1.68–1.77 Å", 1.05], [-1.5, -1.4, -8.0, "4 N at 1.68–1.77 Å", 1.02], [-1.6, -3.2, -7.3, "4 N at 1.73–1.76 Å", 0.52], [-0.1, -4.2, -5.1, "4 N at 1.74–1.77 Å", 0.48], [-0.1, -0.9, 6.8, "3 N at 1.62–1.66 Å", 0.2], [-12.0, 0.3, -1.0, "4 N at 1.77–1.78 Å", 0.1, "between the dislocations"], [-0.1, 2.5, 15.6, "4 N at 1.79–1.93 Å", -1.26]]}, "structures_in_r²SCAN": {"about": "Of the main states. Atoms are given in Å from the guest, with z along the line, and at the core y normal to {1-100}. The crystal's nearest neighbours are 1.95 Å apart. A Löwdin charge depends on its basis, and suits only a comparison of the two places.", "clean_core": {"period_ang": 5.18, "in_5.18_ang_of_line": {"rings_of_3_4_5_or_7_atoms": {}, "atoms_without_their_four_usual_neighbours": {"Ga bonded to 3 N": 1, "N bonded to 3 Ga": 1}}, "shortest_and_longest_bonds_ang": {"Ga–N": [1.82, 2.22]}, "least_and_greatest_bond_angle_deg": [90, 129]}, "at_the_core": {"ang_from_the_core's_middle": 1.9, "side": "the extra half-plane's (compressed)", "clean_site's_Voronoi_volume_percent_over_the_crystal's": -8.3, "clean_site's_neighbours": {"N": 4}, "electron's_potential_energy_at_the_clean_site_over_the_far_atoms'_eV": 0.33, "nearest_atoms": "4 N at 1.68–1.77 Å", "ang_off_its_site": 0.03, "host_atoms_that_moved_over_0.3_bonds": 0, "Lowdin_charge_e": 1.48, "moment_added_to_the_cell_muB": 0.0, "charge_correction_eV": 0.06, "atoms": ["Si 0.00 0.00 0.00", "N -1.36 0.79 -0.60", "N 1.22 1.10 -0.57", "N 0.03 -0.07 1.76", "N 0.07 -1.67 -0.58", "Ga 2.88 0.30 0.06", "Ga -1.43 0.67 -2.43", "Ga -2.91 -0.02 0.04", "Ga 0.45 2.96 0.05", "Ga 1.27 1.19 -2.55", "Ga 1.61 -2.66 0.05", "Ga -1.44 -2.77 0.04", "Ga -1.42 0.68 2.70", "Ga 0.07 -1.83 -2.54", "Ga 1.27 1.21 2.61", "Ga 0.07 -1.86 2.61", "N 0.04 -0.06 -3.27", "N 2.99 -1.51 -0.61", "N 2.86 0.31 1.99", "N -2.92 -1.81 -0.64"]}, "in_the_perfect_crystal": {"nearest_atoms": "4 N at 1.78–1.79 Å", "ang_off_its_site": 0.0, "host_atoms_that_moved_over_0.3_bonds": 0, "Lowdin_charge_e": 1.46, "moment_added_to_the_cell_muB": 0.0, "charge_correction_eV": 0.06, "atoms": ["Si 0.00 0.00 0.00", "N 1.45 -0.84 -0.59", "N 0.00 1.68 -0.59", "N -1.46 -0.84 -0.59", "N 0.00 0.00 1.79", "Ga 1.60 -0.92 2.57", "Ga 0.00 1.85 2.57", "Ga -1.60 -0.92 2.57", "Ga 1.57 -0.91 -2.60", "Ga 0.00 1.82 -2.60", "Ga -1.58 -0.91 -2.60", "Ga 3.17 0.02 0.01", "Ga 1.57 -2.76 0.01", "Ga 1.60 2.74 0.01", "Ga -1.57 -2.76 0.01", "Ga -1.60 2.74 0.01", "Ga -3.17 0.02 0.01", "N 0.00 0.00 -3.25"]}}, "notes_on_the_results": {"doubts": ["With the guest replaced by Ga again, the dislocation relaxed up to 0.29 eV below the clean cell in r²SCAN. In every method such a fall is taken off the binding of each state whose core has changed in that way, which the main one's hasn't. A state that is only about halfway there is unsure by the whole fall, and a level includes any difference between its two charges' falls."]}, "run_times": ["r²SCAN relaxation of the host alone in the dipole's cell, with a search for lower electronic states, in our DFT code (680 atoms): 1,029 s on 32 vCPUs (AMD EPYC).", "a search of a defect's sites and shapes, with the learned potential PET-MAD, 2 runs (672 to 680 atoms): 153 to 210 s each on 16 vCPUs (AMD EPYC, Intel Xeon).", "r²SCAN relaxation of the defect in the dipole's cell, with a search for lower electronic states, in our DFT code, 24 runs (680 atoms): 40 to 226 s each on one H100.", "relaxations with a learned potential, and not DFT, 8 runs (672 to 680 atoms): 5 to 34 s each on one shared H100.", "r²SCAN relaxation of the host after the guest has left, in the dipole's cell, with a search for lower electronic states, in our DFT code, 6 runs (680 atoms): 41 to 63 s each on one H100.", "HSE06 single point of the defect in the dipole's cell, with a search for lower electronic states, in our DFT code, 4 runs (680 atoms): 86 to 90 s each on one H100.", "HSE06 single point of the host alone in the dipole's cell, with a search for lower electronic states, in our DFT code (680 atoms): 77 s on one H200.", "HSE06 single point of the host after the guest has left, in the dipole's cell, with a search for lower electronic states, in our DFT code (680 atoms): 84 s on one H100.", "r²SCAN relaxation of carriers that the clean core traps, in the dipole's cell, with a search for lower electronic states, in our DFT code, 2 runs (680 atoms): 3,060 to 13,334 s each on 32 vCPUs (AMD EPYC).", "r²SCAN relaxation of carriers that the clean core traps, in the dipole's cell, with a search for lower electronic states, in our DFT code, 7 runs (680 atoms): 47 to 89 s each on one H100.", "HSE06 single point of carriers that the clean core traps, in the dipole's cell, with a search for lower electronic states, in our DFT code (680 atoms): 86 s on one H100.", "dielectric-dependent r²SCAN hybrid single point of the defect in the dipole's cell, with a search for lower electronic states, in our DFT code (680 atoms): 107 s on one H100.", "dielectric-dependent r²SCAN hybrid single point of the host alone in the dipole's cell, with a search for lower electronic states, in our DFT code (680 atoms): 110 s on one H100.", "r²SCAN relaxation of the host alone in the perfect supercell, with a search for lower electronic states, in our DFT code (672 atoms): 531 s on 32 vCPUs (AMD EPYC).", "r²SCAN relaxation of the defect in the perfect supercell, with a search for lower electronic states, in our DFT code, 3 runs (672 atoms): 647 to 833 s each on 32 vCPUs (AMD EPYC).", "HSE06 single point of the defect in the perfect supercell, with a search for lower electronic states, in our DFT code (672 atoms): 81 s on one H100.", "HSE06 single point of the host alone in the perfect supercell, with a search for lower electronic states, in our DFT code (672 atoms): 81 s on one H100.", "dielectric-dependent r²SCAN hybrid single point of the defect in the perfect supercell, with a search for lower electronic states, in our DFT code (672 atoms): 98 s on one H200.", "dielectric-dependent r²SCAN hybrid single point of the host alone in the perfect supercell, with a search for lower electronic states, in our DFT code (672 atoms): 99 s on one H200."]}